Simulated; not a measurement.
{"formula": "YScSi2O7", "space_group": "C2", "property": "relaxed structure and formation energy", "method": {"name": "r²SCAN", "program": "dft", "known_error": "On oxides and halides in our tests, it missed measured formation enthalpies by 0.07 eV per atom and volumes by 1% on average. Its competing phases and elements may have used any of our builds. Put on one zero, their energies agreed within 0.13 meV per atom in nine of ten, but about one magnetic run in fifty ended in another state."}, "notes": ["A learned potential took the relaxation's first steps, and DFT finished it. No distortion of lower symmetry was looked for, except any that an order of spins or orbitals brings, so the crystal may be unstable against one.", "The hull is built from a list of measured and predicted phases of these elements, in the same method. Most of those were relaxed by a learned potential and then loosely by DFT, which in a few left the potential's cell as it was.", "In our tests the cohesive energies of 22 transition metals missed by 0.4 eV per atom on average, and a compound carries its elements' errors in proportion.", "A label such as O1 counts that element's sites, in the structure's order.", "Our list of phases has no other structure of this formula, so none was compared.", "The relaxed crystal is itself among the listed phases, one from the Materials Project.", "The gap in r²SCAN is typically 20 to 30% too narrow, by our tests."], "values": {"formation_energy_eV_per_atom": -3.474, "energy_above_hull_meV_per_atom": 0, "cohesive_energy_eV_per_atom": 6.87, "band_gap_eV": 5.29, "gap_is_direct": false, "least_direct_gap_eV": 5.51, "density_g_per_cm3": 3.75, "volume_Å3_per_atom": 12.15, "magnetic_order": "none", "dimensions_of_bonding": 3, "is_polar": true, "nearest_neighbours_Å": {"Si–O": 1.62, "Sc–O": 2.11, "Y–O": 2.22}, "neighbours": {"Y": "6 O (4 at 2.22 and 2 at 2.41 Å) [2 more O at 3.24 Å]", "Sc": "6 O (4 at 2.11 and 2 at 2.15 Å) [ScO₆ octahedron, angles 79 to 112°]", "Si": "4 O (1 at 1.62, 2 at 1.63 and 1 at 1.64 Å) [SiO₄ tetrahedron, angles 104 to 113°]", "O1": "2 Si at 1.64 Å (157° apart)", "O2, O3 and O4": "1 Si at 1.62 to 1.63 Å, 1 Sc at 2.11 to 2.15 Å and 1 Y at 2.22 to 2.41 Å"}, "shortest_distances_of_other_pairs_Å": {"Si–Si": 3.21, "Sc–Si": 3.36, "Y–Si": 3.37, "Y–Sc": 3.37}, "lowest_mixture_of_other_formulas": [{"formula": "Sc2Si2O7", "space_group": "C2/m", "share_of_atoms": 0.5, "formation_energy_eV_per_atom": -3.441, "structure_is_from": "the Materials Project"}, {"formula": "Y2Si2O7", "space_group": "C2/m", "share_of_atoms": 0.5, "formation_energy_eV_per_atom": -3.505, "structure_is_from": "the Materials Project"}], "energy_above_that_mixture_meV_per_atom": -1}, "structure": {"cell": {"a": 6.716, "b": 8.68, "c": 4.683, "beta": 101.65}, "sites": [["Y", "2a", 0, 0, 0], ["Sc", "2a", 0, 0.3885, 0], ["Si", "4c", 0.2197, 0.7048, 0.4138], ["O", "2b", 0, 0.7426, 0.5], ["O", "4c", 0.1169, 0.2, 0.2804], ["O", "4c", 0.2144, 0.546, 0.2268], ["O", "4c", 0.2437, 0.3515, 0.7873]], "relaxed_in": "r²SCAN", "before_relaxation": {"source": "a calculated one from the Materials Project", "space_group": "C2", "cell": {"a": 6.76, "b": 8.79, "c": 4.742, "beta": 101.88}, "sites": [["Y", "2a", 0, 0, 0], ["Sc", "2a", 0, 0.3858, 0], ["Si", "4c", 0.2205, 0.7009, 0.4118], ["O", "2b", 0, 0.7301, 0.5], ["O", "4c", 0.1152, 0.1993, 0.2823], ["O", "4c", 0.2177, 0.5432, 0.2232], ["O", "4c", 0.2466, 0.349, 0.7873]]}}, "notes_on_the_results": {"notes": ["Through its 6 O, Y shares edges with 3 Sc, and corners with 6 Si. Through its 6 O, Sc shares edges with 3 Y, and corners with 6 Si. Through its 4 O, Si shares corners with 3 Y, 3 Sc and 1 Si (Si–O–Si 157°).", "The formation energy is relative to hcp Y (ferromagnetic in r²SCAN, unlike the real metal; the moments lower that metal by about 40 meV per Y atom), hcp Sc (ferromagnetic in r²SCAN, unlike the real metal; the moments lower that metal by about 40 meV per Sc atom), diamond Si and O₂ molecules.", "No moments survive from a start with parallel spins.", "The band gap is indirect, from Γ to the zone-boundary point k = (0, 1, 0). The least direct gap lies at Γ. Here k is in the reciprocal axes of the conventional cell."]}, "run_times": {"relaxation_and_ground_state": ["r²SCAN single point, 2 runs (11 atoms): 13 s (75 k-points, spin-polarised) and 22 s (288 k-points) on 4 vCPUs (AMD EPYC).", "r²SCAN relaxation (11 atoms, 75 k-points, 6 steps): 14 s on 4 vCPUs (AMD EPYC).", "r²SCAN single point with band energies, 2 runs (11 atoms, 75 k-points): 10 s (bands at 10 k-points) and 21 s (bands at 114 k-points) on 4 vCPUs (AMD EPYC).", "Together these used 5.3 vCPU-minutes."]}}